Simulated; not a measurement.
{"formula": "Ba2In2As2P", "space_group": "C2/m", "property": "plasma frequency and Fermi velocity", "method": {"name": "r²SCAN+rVV10", "program": "The DFT code and BoltzTraP2 26.3.1", "known_error": "In our tests on 28 metals, its plasma frequencies missed the measured ones by 13% in the median and were mostly too high, most of all in the magnets Fe and FeSn, at 1.7 and 2.6 times the measured."}, "notes": ["BoltzTraP2 interpolated the bands from 282 irreducible k-points. The sums over the Fermi surface are at 300 K, without spin–orbit coupling. The plasma frequency is Drude's, unscreened. All electrons are taken to have one mean free path λ, which isn't calculated. Correlations that make electrons heavier are left out."], "structure": {"cell": {"a": 15.055, "b": 4.392, "c": 6.699, "beta": 104.55}, "sites": [["Ba", "4i", 0.3492, 0, 0.8021], ["In", "4i", 0.0744, 0, 0.6931], ["As", "4i", 0.324, 0, 0.2901], ["P", "2a", 0, 0, 0]], "relaxed_in": "r²SCAN+rVV10", "starting_structure": "a calculated one from the Alexandria database"}, "values": {"plasma_frequency_eV": 2.05, "rms_fermi_velocity_1e5_m_per_s": 3.82, "resistivity_times_mean_free_path_1e-16_ohm_m2": 48.4, "lowest_plasma_frequency_eV": 1.3, "highest_plasma_frequency_eV": 2.65, "resistivity_times_mean_free_path_along_best_axis_1e-16_ohm_m2": 31.8, "resistivity_times_mean_free_path_along_worst_axis_1e-16_ohm_m2": 96.5}, "ground_state": {"method": "r²SCAN+rVV10", "program": "dft", "energy_above_hull_meV_per_atom": 70, "magnetic_order": "none"}, "notes_on_the_results": {"notes": ["The plasma frequency is 2.65 eV at 4° from the normal to the ab plane, 2.00 along b and 1.30 at 4° from a, with a root mean square of 2.05. On their own k-mesh, these sums have 0.34 states per eV and atom at the Fermi level.", "The resistivity times λ is 31.8 × 10⁻¹⁶ Ω m² at 3° from the normal to the ab plane, 49.5 along b and 96.5 at 3° from a, with a harmonic mean of 48.4."]}, "run_times": {"this_property": ["r²SCAN+rVV10 single point with band energies, 3 runs (7 atoms, 225 k-points): from 9 s (bands at 109 k-points) to 14 s (bands at 320 k-points) on 16 vCPUs (AMD EPYC), summing to 34 s.", "BoltzTraP2, band interpolation and Boltzmann transport, 2 runs (7 atoms, 3 bands): 2 s (109 irreducible k-points) and 2 s (282 irreducible k-points) on 4 vCPUs (AMD EPYC).", "Together these used 9.3 vCPU-minutes."]}}